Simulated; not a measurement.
{"material": "CaGe₂ on F-terminated diamond(110)", "family": "contacts to diamond", "design": {"semiconductor": "diamond", "face": "(110)", "contact": "CaGe2", "termination": "F"}, "name": "CaGe₂ on F-terminated diamond(110)", "semiconductor": "diamond", "semiconductor_face": "(110)", "contact": "CaGe2", "contact_structure": "CaSi₂ type", "contact_space_group": "R-3m", "spin": "none, so any magnetic order is left out", "terminating_element": "F", "segregated_element": null, "method": "Periodic cells of alternating semiconductor and contact, each with two interfaces and its own orientation of the contact, which takes the strain. The learned potential PET-MAD chose each cell's endings and arrangement. Our DFT code then relaxed all but the semiconductor's middle in r²SCAN (PAW, 480 eV). A barrier joins r²SCAN's Fermi level to the bulk's HSE06 band edges through the electrostatic potential in that middle, with spin–orbit coupling in the valence edge. It and the interface energy are means of the cell's two interfaces. The interface energy is against the bulk semiconductor and the strained contact, whose strain energy is the learned potential's, at the chemical potentials given, which are in the middle of any range that is left free, and against the pure element for any added atoms. That with no reservoir has each cell at the potentials that favour it least, of those that the two crystals allow. A relaxation has settled once its forces are under 0.12 eV/Å and the next step promises under 0.03 eV, or once they are under 0.35 eV/Å and two steps have gained under 0.03 eV.", "check_against_measurements": {"summary": "This method failed its comparison with measurements on such contacts. Against published hole barriers of 38 contacts on bare or terminated diamond, it was 0.62 eV off (root mean square), and 0.31 eV too high on average. The difference between two contacts or terminations was 0.66 eV off, which ties with the 0.67 eV of predicting none. Compounds and interface energies are unchecked. That comparison came before terminated faces were made to keep their order, and a rerun of most of those cases was no better. The calculated gap is 5.30 eV, against a measured 5.47 (as quoted by Baumann and Nemanich, Journal of Applied Physics 83, 2072, 1998). So these values are this method's, and aren't known to be a real contact's.", "properties": {}}, "notes": ["with one cell, the barrier is that of the arrangement found, and another search could give a different one", "the interface energy includes the added atoms' binding, against their own gas or crystal, so it can be negative", "every interface is clean and at 0 K; the search lets the outer 3 to 4 Å of each crystal mix, which for a reactive metal can take up most or all of the contact, as that may be only 11 Å thick", "the search is short and can miss the lowest arrangement, and the barriers have no image lowering or band bending", "the k-mesh is shifted to leave out the zone's centre, so states at a band's very edge aren't sampled; a negative barrier means that the Fermi level lies in the band, and its size is rough", "VASP supplied the band edges' small steps from the k-mesh to the true extrema, and the spin–orbit shift", "each face has one terminating atom for each of its outer atoms, and the search favoured arrangements that keep that layer on it under the contact"], "caution": "Some of these results are doubtful; see the notes after them.", "electron_barrier_eV": 2.36, "hole_barrier_eV": 2.94, "hse06_band_gap_eV": 5.3, "interface_energy_J_per_m2": -7.44, "interface_energy_with_no_reservoir_J_per_m2": -6.94, "values_are": "means over the cells", "cells_without_a_result": 0, "barrier_standard_error_eV": 0.23, "barrier_standard_error_is": "from the 0.23 eV by which such a contact's cells usually scatter", "chemical_potentials_against_the_elements_eV": {"C": 0.0, "Ca": -0.83, "Ge": -0.42}, "cells": [{"contact_face": "(0001)", "contact_strains_percent": [2.8, -5.6], "area_angstrom2": 53.8, "formula": "C156Ca16F24Ge24", "electron_barrier_eV": 2.36, "hole_barrier_eV": 2.94, "interface_energy_J_per_m2": -7.44, "k_mesh": [4, 4, 1], "largest_force_eV_per_angstrom": 0.213, "relaxation_settled": true, "thickest_mixed_layer_angstrom": 0.0, "contact_atoms": 40, "contact_atoms_over_3.6_angstrom_from_the_semiconductors": 34, "structure_from_the_learned_potential": {"lattice_angstrom": [[0.0, 7.121, 0.0], [-7.553, 0.0, 0.0], [0.326, 0.95, 36.782]], "species": ["Ge", "Ge", "Ge", "Ge", "Ge", "Ge", "Ge", "Ge", "Ca", "Ca", "Ca", "Ca", "F", "F", "F", "F", "F", "F", "F", "F", "F", "F", "F", "F", "C", "C", "C", "C", "C", "C", "C", "C", "C", "C", "C", "C", "C", "C", "C", "C", "C", "C", "C", "C", "C", "C", "C", "C", "C", "C", "C", "C", "C", "C", "C", "C", "C", "C", "C", "C", "C", "C", "C", "C", "C", "C", "C", "C", "C", "C", "C", "C", "C", "C", "C", "C", "C", "C", "C", "C", "C", "C", "C", "C", "C", "C", "C", "C", "C", "C", "C", "C", "C", "C", "C", "C", "C", "C", "C", "C", "C", "C", "C", "C", "C", "C", "C", "C", "C", "C", "C", "C", "C", "C", "C", "C", "C", "C", "C", "C", "C", "C", "C", "C", "C", "C", "C", "C", "C", "C", "C", "C", "C", "C", "C", "C", "C", "C", "C", "C", "C", "C", "C", "C", "C", "C", "C", "C", "C", "C", "C", "C", "C", "C", "C", "C", "C", "C", "C", "C", "C", "C", "C", "C", "C", "C", "C", "C", "C", "C", "C", "C", "C", "C", "C", "C", "C", "C", "C", "C", "F", "F", "F", "F", "F", "F", "F", "F", "F", "F", "F", "F", "Ca", "Ca", "Ca", "Ca", "Ge", "Ge", "Ge", "Ge", "Ge", "Ge", "Ge", "Ge", "Ca", "Ca", "Ca", "Ca", "Ge", "Ge", "Ge", "Ge", "Ge", "Ge", "Ge", "Ge", "Ca", "Ca", "Ca", "Ca"], "cartesian_positions_angstrom": [[-3.476, 0.476, -14.489], [-1.553, 4.036, -14.49], [-5.352, 4.042, -14.472], [-7.227, 0.48, -14.474], [-3.44, 5.252, -13.349], [-1.589, 1.688, -13.354], [-5.343, 1.719, -13.307], [-7.24, 5.277, -13.307], [-3.474, 0.371, -11.424], [-1.563, 3.922, -11.428], [-5.321, 4.064, -11.406], [-7.266, 0.502, -11.412], [-1.239, 1.312, -9.446], [-3.772, 4.878, -9.448], [-6.31, 1.348, -9.411], [-6.294, 4.9, -9.409], [-3.769, 1.384, -9.383], [-1.251, 4.919, -9.383], [-0.009, 3.065, -9.393], [-5.034, 6.627, -9.39], [-2.554, 6.61, -9.375], [-2.507, 3.058, -9.379], [0.011, 6.599, -9.359], [-5.039, 3.034, -9.355], [-1.26, 0.861, -8.117], [-3.779, 4.416, -8.123], [-6.298, 0.86, -8.106], [0.0, 3.586, -8.108], [-1.257, 4.42, -8.092], [-6.295, 4.415, -8.104], [-5.038, 0.028, -8.106], [-3.778, 0.86, -8.098], [-2.516, 3.59, -8.098], [-2.522, 0.031, -8.099], [0.001, 0.028, -8.094], [-5.038, 3.585, -8.092], [-1.259, 1.801, -6.924], [-6.297, 5.357, -6.92], [-3.774, 5.358, -6.929], [0.001, 2.66, -6.919], [-6.297, 1.798, -6.919], [-1.258, 5.363, -6.909], [-2.518, 6.216, -6.914], [-2.52, 2.656, -6.912], [-3.778, 1.796, -6.914], [-5.036, 6.215, -6.918], [-5.036, 2.654, -6.905], [0.001, 6.222, -6.906], [-1.259, 0.894, -5.661], [-1.262, 4.45, -5.655], [-6.296, 4.45, -5.656], [-3.776, 4.448, -5.663], [-0.001, 3.563, -5.655], [-2.519, 3.563, -5.654], [-3.78, 0.888, -5.656], [-6.293, 0.89, -5.653], [-2.516, 0.003, -5.653], [-5.037, 7.124, -5.657], [-5.037, 3.562, -5.656], [-0.001, 0.004, -5.651], [-3.776, 5.342, -4.408], [-1.261, 1.783, -4.402], [-3.773, 1.783, -4.4], [-6.293, 5.341, -4.405], [-2.518, 2.672, -4.406], [-7.553, 2.67, -4.402], [-5.036, 6.232, -4.404], [-6.294, 1.782, -4.402], [-2.52, 6.234, -4.402], [-7.554, 6.229, -4.4], [-1.262, 5.342, -4.396], [-5.036, 2.672, -4.398], [0.0, 0.0, -3.147], [-1.259, 4.451, -3.147], [0.0, 3.561, -3.147], [-1.259, 0.89, -3.147], [-5.036, 0.0, -3.147], [-6.294, 4.451, -3.147], [-5.036, 3.561, -3.147], [-6.294, 0.89, -3.147], [-2.518, 0.0, -3.147], [-3.777, 4.451, -3.147], [-2.518, 3.561, -3.147], [-3.777, 0.89, -3.147], [-6.294, 1.78, -1.888], [0.0, 6.231, -1.888], [-6.294, 5.341, -1.888], [0.0, 2.67, -1.888], [-3.777, 1.78, -1.888], [-5.036, 6.231, -1.888], [-3.777, 5.341, -1.888], [-5.036, 2.67, -1.888], [-1.259, 1.78, -1.888], [-2.518, 6.231, -1.888], [-1.259, 5.341, -1.888], [-2.518, 2.67, -1.888], [-5.036, 3.561, -0.629], [-6.294, 0.89, -0.629], [-5.036, 0.0, -0.629], [-6.294, 4.451, -0.629], [-2.518, 3.561, -0.629], [-3.777, 0.89, -0.629], [-2.518, 0.0, -0.629], [-3.777, 4.451, -0.629], [0.0, 3.561, -0.629], [-1.259, 0.89, -0.629], [0.0, 0.0, -0.629], [-1.259, 4.451, -0.629], [-3.777, 5.341, 0.629], [-5.036, 2.67, 0.629], [-3.777, 1.78, 0.629], [-5.036, 6.231, 0.629], [-1.259, 5.341, 0.629], [-2.518, 2.67, 0.629], [-1.259, 1.78, 0.629], [-2.518, 6.231, 0.629], [-6.294, 5.341, 0.629], [-7.553, 2.67, 0.629], [-6.294, 1.78, 0.629], [-7.553, 6.231, 0.629], [-2.518, 0.0, 1.888], [-3.777, 4.451, 1.888], [-2.518, 3.561, 1.888], [-3.777, 0.89, 1.888], [0.0, 0.0, 1.888], [-1.259, 4.451, 1.888], [0.0, 3.561, 1.888], [-1.259, 0.89, 1.888], [-5.036, 0.0, 1.888], [-6.294, 4.451, 1.888], [-5.036, 3.561, 1.888], [-6.294, 0.89, 1.888], [-1.259, 1.78, 3.147], [-2.518, 6.231, 3.147], [-1.259, 5.341, 3.147], [-2.518, 2.67, 3.147], [-6.294, 1.78, 3.147], [-7.553, 6.231, 3.147], [-6.294, 5.341, 3.147], [-7.553, 2.67, 3.147], [-3.777, 1.78, 3.147], [-5.036, 6.231, 3.147], [-3.777, 5.341, 3.147], [-5.036, 2.67, 3.147], [-2.518, 3.563, 4.406], [-1.254, 4.447, 4.399], [0.0, 0.002, 4.408], [-6.292, 0.892, 4.398], [-5.035, 0.001, 4.403], [-6.289, 4.46, 4.406], [-3.778, 4.449, 4.407], [-3.772, 0.887, 4.403], [-1.255, 0.895, 4.406], [-5.037, 3.564, 4.408], [-2.512, 0.002, 4.406], [-7.551, 3.566, 4.406], [-1.258, 5.36, 5.661], [-1.261, 1.804, 5.658], [-5.025, 6.217, 5.673], [-3.77, 5.356, 5.659], [-6.293, 1.798, 5.66], [-6.291, 5.364, 5.659], [0.007, 6.211, 5.668], [-2.521, 2.653, 5.671], [-2.512, 6.223, 5.675], [-3.779, 1.793, 5.666], [0.003, 2.656, 5.67], [-5.033, 2.654, 5.68], [-1.252, 0.865, 6.83], [-1.256, 4.426, 6.842], [-5.031, 0.042, 6.855], [-6.294, 0.859, 6.838], [-3.77, 0.856, 6.84], [-3.771, 4.424, 6.83], [-6.295, 4.425, 6.83], [-2.516, 3.596, 6.856], [0.0, 0.033, 6.855], [-7.552, 3.603, 6.856], [-2.51, 0.039, 6.866], [-5.036, 3.602, 6.872], [-1.251, 1.459, 8.073], [-6.308, 4.998, 8.082], [-3.794, 1.414, 8.11], [-3.745, 4.994, 8.09], [-1.251, 4.974, 8.109], [-6.266, 1.414, 8.108], [-5.034, 6.675, 8.162], [-7.55, 3.122, 8.169], [-2.515, 3.121, 8.173], [-0.008, 6.717, 8.192], [-2.502, 6.712, 8.207], [-5.033, 3.168, 8.211], [-1.244, 0.465, 10.145], [-5.024, 0.667, 10.158], [-6.898, 4.11, 10.165], [-3.134, 4.12, 10.17], [-1.24, 2.829, 12.045], [-6.89, 6.412, 12.057], [-3.149, 6.416, 12.06], [-5.017, 2.872, 12.106], [-1.242, 0.511, 13.205], [-6.922, 4.082, 13.221], [-3.112, 4.083, 13.224], [-5.021, 0.52, 13.227], [-1.242, 2.848, 15.29], [-6.914, 6.413, 15.291], [-5.02, 2.856, 15.298], [-3.128, 6.414, 15.291], [-3.129, 1.589, 17.243], [-1.244, 5.149, 17.244], [-6.907, 1.589, 17.242], [-5.019, 5.153, 17.24], [-5.018, 0.362, 18.275], [-3.133, 3.92, 18.276], [-1.241, 0.359, 18.277], [-6.907, 3.922, 18.275], [-6.901, 6.222, 20.233], [-5.024, 2.662, 20.234], [-3.13, 6.216, 20.229], [-1.242, 2.656, 20.227]]}, "structure_relaxed_in_r2scan": {"lattice_angstrom": [[0.0, 7.121, 0.0], [-7.553, 0.0, 0.0], [0.229, 1.024, 37.756]], "species": ["Ge", "Ge", "Ge", "Ge", "Ge", "Ge", "Ge", "Ge", "Ca", "Ca", "Ca", "Ca", "F", "F", "F", "F", "F", "F", "F", "F", "F", "F", "F", "F", "C", "C", "C", "C", "C", "C", "C", "C", "C", "C", "C", "C", "C", "C", "C", "C", "C", "C", "C", "C", "C", "C", "C", "C", "C", "C", "C", "C", "C", "C", "C", "C", "C", "C", "C", "C", "C", "C", "C", "C", "C", "C", "C", "C", "C", "C", "C", "C", "C", "C", "C", "C", "C", "C", "C", "C", "C", "C", "C", "C", "C", "C", "C", "C", "C", "C", "C", "C", "C", "C", "C", "C", "C", "C", "C", "C", "C", "C", "C", "C", "C", "C", "C", "C", "C", "C", "C", "C", "C", "C", "C", "C", "C", "C", "C", "C", "C", "C", "C", "C", "C", "C", "C", "C", "C", "C", "C", "C", "C", "C", "C", "C", "C", "C", "C", "C", "C", "C", "C", "C", "C", "C", "C", "C", "C", "C", "C", "C", "C", "C", "C", "C", "C", "C", "C", "C", "C", "C", "C", "C", "C", "C", "C", "C", "C", "C", "C", "C", "C", "C", "C", "C", "C", "C", "C", "C", "F", "F", "F", "F", "F", "F", "F", "F", "F", "F", "F", "F", "Ca", "Ca", "Ca", "Ca", "Ge", "Ge", "Ge", "Ge", "Ge", "Ge", "Ge", "Ge", "Ca", "Ca", "Ca", "Ca", "Ge", "Ge", "Ge", "Ge", "Ge", "Ge", "Ge", "Ge", "Ca", "Ca", "Ca", "Ca"], "cartesian_positions_angstrom": [[-3.437, 0.633, -14.878], [-1.546, 4.193, -14.884], [-5.423, 4.099, -14.784], [-7.117, 0.539, -14.784], [-3.494, 5.393, -13.895], [-1.488, 1.837, -13.891], [-5.264, 1.773, -13.61], [-7.279, 5.336, -13.612], [-3.336, 0.106, -11.437], [-1.672, 3.672, -11.432], [-5.292, 4.154, -11.586], [-7.271, 0.598, -11.584], [-1.635, 1.416, -11.011], [-3.38, 4.977, -11.015], [-6.188, 1.353, -9.437], [-6.394, 4.918, -9.439], [-3.81, 1.337, -9.406], [-1.222, 4.911, -9.408], [-0.086, 2.935, -9.361], [-4.953, 6.489, -9.361], [-2.532, 6.562, -9.358], [-2.496, 3.007, -9.359], [-0.064, 6.735, -9.537], [-4.97, 3.172, -9.536], [-1.269, 0.92, -8.089], [-3.766, 4.48, -8.089], [-6.288, 0.833, -8.147], [-0.018, 3.553, -8.111], [-1.268, 4.404, -8.115], [-6.299, 4.396, -8.15], [-5.015, -0.011, -8.111], [-3.764, 0.838, -8.112], [-2.559, 3.635, -8.098], [-2.474, 0.07, -8.099], [-0.064, 0.11, -8.147], [-4.972, 3.671, -8.146], [-1.267, 1.781, -6.904], [-6.301, 5.349, -6.952], [-3.769, 5.341, -6.904], [-0.008, 2.643, -6.917], [-6.286, 1.788, -6.951], [-1.26, 5.358, -6.941], [-2.521, 6.222, -6.923], [-2.514, 2.664, -6.923], [-3.773, 1.798, -6.942], [-5.027, 6.203, -6.915], [-5.029, 2.66, -6.976], [-0.005, 6.22, -6.976], [-1.258, 0.899, -5.64], [-1.255, 4.448, -5.668], [-6.295, 4.447, -5.676], [-3.775, 4.459, -5.638], [0.006, 3.557, -5.665], [-2.522, 3.565, -5.658], [-3.778, 0.888, -5.669], [-6.29, 0.885, -5.676], [-2.511, 0.004, -5.66], [-5.038, 7.116, -5.664], [-5.032, 3.566, -5.677], [-0.001, 0.006, -5.678], [-3.778, 5.339, -4.393], [-1.256, 1.777, -4.393], [-3.777, 1.781, -4.411], [-6.294, 5.342, -4.413], [-2.515, 2.669, -4.405], [-7.552, 2.669, -4.404], [-5.036, 6.23, -4.402], [-6.294, 1.781, -4.414], [-2.518, 6.23, -4.405], [-7.552, 6.229, -4.418], [-1.258, 5.34, -4.411], [-5.036, 2.669, -4.416], [0.0, 0.0, -3.147], [-1.259, 4.451, -3.147], [0.0, 3.561, -3.147], [-1.259, 0.89, -3.147], [-5.036, 0.0, -3.147], [-6.294, 4.451, -3.147], [-5.036, 3.561, -3.147], [-6.294, 0.89, -3.147], [-2.518, 0.0, -3.147], [-3.777, 4.451, -3.147], [-2.518, 3.561, -3.147], [-3.777, 0.89, -3.147], [-6.294, 1.78, -1.888], [0.0, 6.231, -1.888], [-6.294, 5.341, -1.888], [0.0, 2.67, -1.888], [-3.777, 1.78, -1.888], [-5.036, 6.231, -1.888], [-3.777, 5.341, -1.888], [-5.036, 2.67, -1.888], [-1.259, 1.78, -1.888], [-2.518, 6.231, -1.888], [-1.259, 5.341, -1.888], [-2.518, 2.67, -1.888], [-5.036, 3.561, -0.629], [-6.294, 0.89, -0.629], [-5.036, 0.0, -0.629], [-6.294, 4.451, -0.629], [-2.518, 3.561, -0.629], [-3.777, 0.89, -0.629], [-2.518, 0.0, -0.629], [-3.777, 4.451, -0.629], [0.0, 3.561, -0.629], [-1.259, 0.89, -0.629], [0.0, 0.0, -0.629], [-1.259, 4.451, -0.629], [-3.777, 5.341, 0.629], [-5.036, 2.67, 0.629], [-3.777, 1.78, 0.629], [-5.036, 6.231, 0.629], [-1.259, 5.341, 0.629], [-2.518, 2.67, 0.629], [-1.259, 1.78, 0.629], [-2.518, 6.231, 0.629], [-6.294, 5.341, 0.629], [-7.553, 2.67, 0.629], [-6.294, 1.78, 0.629], [-7.553, 6.231, 0.629], [-2.518, 0.0, 1.888], [-3.777, 4.451, 1.888], [-2.518, 3.561, 1.888], [-3.777, 0.89, 1.888], [0.0, 0.0, 1.888], [-1.259, 4.451, 1.888], [0.0, 3.561, 1.888], [-1.259, 0.89, 1.888], [-5.036, 0.0, 1.888], [-6.294, 4.451, 1.888], [-5.036, 3.561, 1.888], [-6.294, 0.89, 1.888], [-1.259, 1.78, 3.147], [-2.518, 6.231, 3.147], [-1.259, 5.341, 3.147], [-2.518, 2.67, 3.147], [-6.294, 1.78, 3.147], [-7.553, 6.231, 3.147], [-6.294, 5.341, 3.147], [-7.553, 2.67, 3.147], [-3.777, 1.78, 3.147], [-5.036, 6.231, 3.147], [-3.777, 5.341, 3.147], [-5.036, 2.67, 3.147], [-2.515, 3.566, 4.399], [-1.257, 4.453, 4.404], [0.002, -0.0, 4.418], [-6.297, 0.891, 4.409], [-5.037, 0.003, 4.413], [-6.294, 4.45, 4.415], [-3.784, 4.45, 4.398], [-3.772, 0.889, 4.392], [-1.259, 0.884, 4.418], [-5.037, 3.559, 4.384], [-2.521, -0.006, 4.395], [-7.554, 3.566, 4.416], [-1.273, 5.349, 5.667], [-1.259, 1.798, 5.698], [-5.038, 6.214, 5.7], [-3.788, 5.342, 5.662], [-6.283, 1.808, 5.655], [-6.291, 5.344, 5.711], [0.005, 6.218, 5.703], [-2.52, 2.665, 5.653], [-2.535, 6.2, 5.674], [-3.772, 1.814, 5.64], [-0.004, 2.665, 5.698], [-5.026, 2.675, 5.64], [-1.299, 0.816, 6.89], [-1.296, 4.429, 6.864], [-4.982, 0.098, 6.869], [-6.256, 0.914, 6.863], [-3.729, 0.854, 6.753], [-3.824, 4.375, 6.832], [-6.247, 4.342, 6.9], [-2.557, 3.578, 6.844], [0.021, 0.058, 6.905], [-7.572, 3.608, 6.916], [-2.564, 0.069, 6.766], [-5.027, 3.52, 6.839], [-1.326, 1.288, 8.219], [-6.202, 4.894, 8.196], [-3.173, 1.916, 10.237], [-3.738, 5.028, 8.057], [-1.38, 5.081, 8.071], [-6.191, 1.558, 8.086], [-4.97, 6.772, 8.203], [-7.674, 3.125, 8.233], [-2.646, 2.97, 8.08], [0.095, 6.674, 8.191], [-2.569, 6.246, 9.885], [-5.077, 5.327, 10.412], [-1.344, 0.728, 10.561], [-4.687, 0.366, 10.443], [-6.931, 4.31, 10.451], [-3.235, 4.153, 10.315], [-1.254, 3.104, 12.615], [-7.008, 6.63, 12.619], [-3.166, 6.631, 12.831], [-5.179, 2.976, 12.592], [-1.262, 0.769, 13.79], [-6.962, 4.312, 13.734], [-3.237, 4.218, 13.661], [-5.135, 0.702, 13.758], [-1.318, 3.059, 15.783], [-6.98, 6.605, 15.818], [-5.109, 3.016, 15.778], [-3.214, 6.589, 15.844], [-3.204, 1.781, 17.811], [-1.323, 5.334, 17.822], [-6.992, 1.775, 17.822], [-5.09, 5.32, 17.814], [-5.096, 0.567, 18.837], [-3.206, 4.121, 18.862], [-1.324, 0.567, 18.857], [-6.981, 4.132, 18.844], [-6.976, 6.419, 20.839], [-5.104, 2.852, 20.841], [-3.231, 6.428, 20.801], [-1.293, 2.868, 20.805]]}}], "notes_on_the_results": {"notes": ["in cell 1 some or most of the terminating atoms have left the carbon, so the face is no longer as it's named", "the search could add or remove atoms at the chemical potentials given, as if from a reservoir, and the interface energy includes what that gained; had the two crystals been their only source, with pure elements left over, the same cells would give −6.94 J/m², or less if those elements reacted in turn"]}, "run_times": ["structure search with the learned potential PET-MAD (220 atoms): 1,509 s on 16 vCPUs (AMD EPYC).", "r²SCAN relaxation in our DFT code (220 atoms): 1,310 s on 16 vCPUs (Intel Xeon).", "r²SCAN single point in our DFT code (220 atoms): 1,666 s on 16 vCPUs (Intel Xeon)."]}